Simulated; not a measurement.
{"formula": "Ti2Bi3Sb", "space_group": "Fmm2", "property": "orbital make-up of the electronic states", "method": {"name": "r²SCAN, with Löwdin's projections of the states", "program": "our DFT code", "known_error": "In our tests on 61 crystals, our DFT code and VASP agreed within 0.05 eV on a centre and 1 point on a share nine times in ten, but another choice of orbitals often changes a share by 10 to 60% of itself, and typically moves a centre by 0.1 eV, or by 0.3 for an early metal's d and 0.7 for a metal's p."}, "notes": ["Our DFT code projects the states on free atoms' orbitals, made orthogonal by Löwdin's method, and our own script averages over energy, so counts and shares are approximate.", "A shell's centre is the mean energy of the middle 80% of its filled states, over all its element's atoms, and its marks are the means around their 10% and 90% points. Its count includes its share of the bonds, so a formally empty shell has one too.", "Energies are from the Fermi level, and states are counted down to −17 eV. A shell may have gaps between its marks, so its centre is a mean and needn't be a level. Weight in a distant band can pull a mark far out, and the centre too.", "Densities of states are of both spins, and are converged to about 5%, except beside narrow peaks and in dips. Those at the Fermi level are averaged over about 0.1 eV, so beside a steep edge they take in its tail.", "The rest of the states lies in shells that aren't named, such as most elements' outer s, or in no orbital, as between the atoms. Most metals' empty p shells aren't projected on, so their neighbours' counts and shares take in part of that weight.", "These states are calculated without spin–orbit coupling, which would split Bi 6p and Sb 5p."], "caution": "The crystal's structure or ground state is in some doubt; see the notes after the results.", "values": {"filled_shells": {"Ti 3d": {"electrons_per_atom": 3.0, "centre_eV": -1.51, "lower_mark_eV": -4.6, "upper_mark_eV": -0.4}, "Bi 6s": {"electrons_per_atom": 1.8, "centre_eV": -11.21, "lower_mark_eV": -12.9, "upper_mark_eV": -7.2}, "Bi 6p": {"electrons_per_atom": 3.3, "centre_eV": -3.1, "lower_mark_eV": -6.7, "upper_mark_eV": -0.9}, "Sb 5s": {"electrons_per_atom": 1.7, "centre_eV": -9.4, "lower_mark_eV": -11.1, "upper_mark_eV": -5.6}, "Sb 5p": {"electrons_per_atom": 3.5, "centre_eV": -3.06, "lower_mark_eV": -6.1, "upper_mark_eV": -0.9}}, "states_at_the_fermi_level_per_eV_per_atom": 0.29, "mean_states_per_eV_per_atom_in_ranges_from_the_fermi_level": {"−1.5 to 0 eV": 0.7, "−0.3 to 0 eV": 0.33, "0 to 0.3 eV": 0.42, "0 to 1.5 eV": 0.81}, "shares_at_the_fermi_level_percent": {"Ti 3d": 54, "Bi 6p": 31, "Sb 5p": 9, "Bi 6s": 2, "the rest": 4}, "states_at_the_fermi_level_per_eV_per_atom_of_its_element": {"Ti 3d": 0.47, "Bi 6s": 0.009, "Bi 6p": 0.18, "Sb 5s": 0.008, "Sb 5p": 0.16}}, "structure": {"cell": {"a": 5.889, "b": 9.772, "c": 9.893}, "sites": [["Ti", "8b", 0.25, 0.25, 0], ["Bi", "4a", 0, 0, 0.0991], ["Bi", "8c", 0, 0.157, 0.7506], ["Sb", "4a", 0, 0, 0.4092]], "relaxed_in": "r²SCAN", "starting_structure": "a calculated one from the Open Quantum Materials Database"}, "ground_state": {"method": "r²SCAN", "program": "our DFT code", "energy_above_hull_meV_per_atom": 59, "magnetic_order": "antiferromagnetic"}, "notes_on_the_results": {"notes": ["Within 1.5 eV of the Fermi level the density of states, per eV and atom and averaged over about 0.1 eV, is highest (1.19) at the upper end of that range. Within 1.5 eV of the Fermi level it is lowest (0.29) at the Fermi level.", "The remaining notes are on the crystal's structure and ground state.", "Only some starts reach its moments, and DFT often gives such a metal moments that the real one lacks, so this one's may not be real."]}, "run_times": {"this_property": ["Our DFT code, r²SCAN single point with density of states (12 atoms, 150 k-points, 1,100-point k-mesh for the density of states, spin-polarised): 4.6 min on 16 vCPUs (Intel Xeon)."]}}